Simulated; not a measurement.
{"formula": "ZrNbAu", "space_group": "P4/nmm", "property": "Mössbauer parameters", "of": {"nucleus": "197Au"}, "method": {"name": "r²SCAN", "program": "dft", "known_error": "Those of linear gold(I) were 11 to 38% too small, and those of square-planar gold(III) up to 1.9 mm/s off, most of all where the measured one is near zero."}, "notes": ["Spin–orbit coupling is left out, which can move the gradients at and beside Au. In our tests it moved some heavy elements' by next to nothing, and Bi's in Bi₂Se₃ by over half.", "The line was fitted to shifts from −1.47 to +2.45 mm/s, so one outside that range may be further off."], "values": {"sites": {"Au": {"isomer_shift_mm_per_s": null, "quadrupole_splitting_mm_per_s": -1.76, "Vzz_1e21_V_per_m2": -16.6, "asymmetry": 0, "Vzz_axis": "along c (towards a neighbouring Zr)"}}}, "structure": {"origin_choice": 2, "cell": {"a": 3.474, "c": 9.564}, "sites": [["Zr", "2c", 0.25, 0.25, 0.2389], ["Nb", "2c", 0.25, 0.25, 0.5753], ["Au", "2c", 0.25, 0.25, 0.9158]], "relaxed_in": "r²SCAN", "starting_structure": "a calculated one from the Alexandria database"}, "ground_state": {"method": "r²SCAN", "program": "dft", "energy_above_hull_meV_per_atom": 26, "magnetic_order": "none"}, "notes_on_the_results": {"notes": ["The parameters are for atoms at rest. Velocities are for the γ ray of 77.3 keV. The splitting has the sign of eQVzz, for the ground level's tabulated quadrupole moment Q of +547 mb (Stone, IAEA, INDC(NDS)-0833, 2021).", "At Au the isomer shift comes out as +4.93 mm/s.", "By Löwdin's projections in the DFT code, Au's d orbitals hold 9.58 electrons, and dxy + dx²−y² − (dxz + dyz)/2 − dz² is +0.03, with z along the axis of Vzz. These counts move charge from anions to cations, so they compare only between sites with like neighbours, and to about 0.03 electron. A positive imbalance makes Vzz more positive, but uneven p orbitals, which aren't counted, often outweigh it.", "The isomer shift is against a source in Pt, from the density at the nucleus by a straight line that is fitted to the measured shifts of 12 sites. It misses those by nearly a fifth of their range, so the shift isn't given as a value."]}, "run_times": {"this_property": ["r²SCAN single point with electric field gradients (6 atoms, 3,468 k-points): 48 s on 4 vCPUs (Intel Xeon).", "r²SCAN single point with electric field gradients on a coarser k-mesh as a check (6 atoms, 1,620 k-points): 35 s on 4 vCPUs (Intel Xeon).", "r²SCAN single point (6 atoms, 768 k-points): 13 s on 4 vCPUs (AMD EPYC).", "Together these used 6.4 vCPU-minutes."]}}